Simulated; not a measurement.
{"formula": "K2YSbSe4", "space_group": "P2/m", "property": "Mössbauer parameters", "of": {"nucleus": "121Sb"}, "method": {"name": "r²SCAN+rVV10", "program": "dft", "known_error": "In our tests its isomer shifts missed 16 measured ones by 0.5 mm/s on average, and its quadrupole couplings missed 83 measured ones of various elements, three of them Sb's, by 10% in the median."}, "notes": ["The parameters are for atoms at rest. Velocities are for the γ ray of 37.13 keV. The coupling is eQVzz, for the ground level's tabulated quadrupole moment Q of −543 mb (Stone, IAEA, INDC(NDS)-0833, 2021).", "The isomer shift is against InSb, from the density at the nucleus by a straight line that is fitted to the measured shifts of 16 sites. In our tests that line put InSb itself at +0.47 mm/s, and not at zero. How well it ranks similar crystals hasn't been tested.", "Spin–orbit coupling is left out, which can move the gradients at and beside Sb. In our tests it moved some heavy elements' by next to nothing, and Bi's in Bi₂Se₃ by over half.", "The remaining notes are on the crystal's structure and ground state.", "The gap in r²SCAN+rVV10 is typically 20 to 30% too narrow, by our tests."], "structure": {"cell": {"a": 7.288, "b": 4.176, "c": 7.918, "beta": 107.58}, "sites": [["K", "1a", 0, 0, 0], ["K", "1e", 0.5, 0.5, 0], ["Y", "1f", 0, 0.5, 0.5], ["Sb", "1g", 0.5, 0, 0.5], ["Se", "2m", 0.2349, 0, 0.7077], ["Se", "2n", 0.2617, 0.5, 0.2911]], "relaxed_in": "r²SCAN+rVV10", "starting_structure": "a calculated one from the Alexandria database"}, "values": {"sites": {"Sb": {"isomer_shift_mm_per_s": -8.34, "quadrupole_coupling_mm_per_s": -0.83, "Vzz_1e21_V_per_m2": 1.88, "asymmetry": 0.65, "Vzz_axis": "at 38° to its shortest bond (to Se)"}}}, "ground_state": {"method": "r²SCAN+rVV10", "program": "dft", "energy_above_hull_meV_per_atom": 11, "magnetic_order": "none"}, "notes_on_the_results": {"notes": ["By Löwdin's projections, Sb's valence shell holds 1.95 s and 2.33 p electrons, of which the p orbital along the axis of Vzz holds 0.76 electrons, and the two across it 0.78 each on average. These counts move charge from anions to cations, so they compare only between sites with like neighbours, and to about 0.03 electron. In our tests an imbalance of under 0.2 electron followed the gradient poorly. In a few test crystals an s electron was worth about −19 mm/s of shift, and a p electron +1."]}, "run_times": {"this_property": ["r²SCAN+rVV10 single point with electric field gradients (8 atoms, 168 k-points): 14 s on 4 vCPUs (AMD EPYC).", "r²SCAN+rVV10 single point (8 atoms, 168 k-points): 21 s on 4 vCPUs (AMD EPYC).", "Together these used 2.3 vCPU-minutes."]}}